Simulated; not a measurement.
{"material": "monolayer h-BN on CoSi₂(110)", "family": "monolayer boron nitride on conductors", "design": {"channel": "h-BN", "contact": "CoSi2", "face": "(110)"}, "system": "monolayer h-BN on CoSi₂(110)", "channel": "h-BN", "contact": "CoSi₂", "contact_structure": "fluorite", "contact_face": "(110)", "method": "One unstrained sheet on a slab of the contact, relaxed in r²SCAN+rVV10 by our DFT code, with 0.1 eV of Gaussian smearing, from a structure that the learned potential PET-MAD had chosen and relaxed. The free sheet's HSE06 band edges, with spin–orbit shifts from r²SCAN in VASP, are placed by the electrostatic potential at the sheet's innermost atoms. The values are the cells' weighted mean.", "check_against_measurements": {"summary": "Against published spectra on nine clean conductors (graphite, and faces of Cu, Ni, Pt, Ir, Rh and Ru, such as those of Fernandez et al.), the hole barriers were all too low, by 0.49 eV on average. The change from one contact to another was 0.40 eV off (root mean square), against 0.93 for predicting no change, or 0.39 against 0.52 without Ni. Rh counts at the upper of its two bands, and Ru at an upper band that was read by eye from a figure of Brugger et al. (2008). With the value that they state, the change is 1.14 eV off, against 1.44. A tenth measured contact gave no result. The other properties, the metallic compounds and the layered conductors but graphite weren't compared. These figures are from single relaxations, with no second start close to the contact.", "properties": {"hole barrier": {"bar": "missed, with an error in a change of 1.14 eV if Ru counts at its source's own value, against a bar of 0.40 and 1.44 for predicting no change, though the least resolved change rests on the 0.40 eV that its upper band gives", "least_change_taken_as_resolved": "0.4 eV"}}}, "known_limit": "A grown sheet's large moiré, with its tightly and loosely bound regions, isn't represented. Free h-BN's calculated conduction edge lies at Γ and near the vacuum level, so it is probably a diffuse state outside the sheet, which a contact would move. It was shifted rigidly all the same. The barrier to the sheet's own band at K is about 0.5 eV higher.", "limits": "This is an ideal, clean and static contact to an undoped sheet, unlike a metal that is evaporated straight onto one. The free sheet's edges are moved rigidly, which leaves out the contact's screening of the gap and the mixing of their states. Barriers read from transistors can be far lower. Only pure Fe, Co and Ni have spin, and no charge density wave is looked for, though a contact's free top layer can relax into one. The sheet can shift one thin slab's work function by up to about 0.3 eV.", "definitions": "The electron barrier is the sheet's conduction edge less the Fermi level, and the hole barrier the Fermi level less its valence edge. The spacing is between the two facing planes of atoms. The work of separation parts the two without letting either relax.", "free_sheet": {"structure": "honeycomb", "lattice_A": [2.499, 2.499], "ionisation_energy_eV": 6.576, "electron_affinity_eV": 0.955}, "values": {"electron_barrier_eV": 3.487, "hole_barrier_eV": 2.134, "work_function_of_slab_underside_eV": 5.063, "vacuum_level_change_on_adding_sheet_eV": -0.543, "rigid_work_of_separation_J_per_m2": 0.325, "spacing_between_outer_planes_A": 3.509}, "cells": [{"contact_thickness": "5 planes", "contact_strains": [0.0306, -0.0335], "area_A2": 59.51, "weight": 0.5, "values": {"electron_barrier_eV": 3.491, "hole_barrier_eV": 2.13, "work_function_of_slab_underside_eV": 5.067, "vacuum_level_change_on_adding_sheet_eV": -0.544, "rigid_work_of_separation_J_per_m2": 0.323, "spacing_between_outer_planes_A": 3.517}, "largest_force_eV_per_A": 0.024, "structure_from_learned_potential": {"cell_A": [[-1.25, 6.494, 0.0], [-8.748, -2.165, 0.0], [0.0, 0.0, 25.054]], "symbols": ["B", "N", "B", "N", "B", "N", "B", "N", "B", "N", "B", "N", "B", "N", "B", "N", "B", "N", "B", "N", "B", "N", "Si", "Si", "Si", "Co", "Co", "Co", "Si", "Si", "Si", "Si", "Si", "Si", "Co", "Co", "Co", "Si", "Si", "Si", "Si", "Si", "Si", "Co", "Co", "Co", "Si", "Si", "Si", "Si", "Si", "Si", "Co", "Co", "Co", "Si", "Si", "Si", "Si", "Si", "Si", "Co", "Co", "Co", "Si", "Si", "Si"], "positions_A": [[-15.966, 3.082, 18.024], [-15.968, 4.524, 18.04], [-17.217, 5.246, 18.021], [-17.217, 6.69, 18.035], [-13.467, 3.081, 18.05], [-13.468, 4.524, 18.052], [-14.719, 5.245, 18.044], [-14.717, 6.69, 18.054], [-15.967, 7.411, 18.044], [-15.966, 8.854, 18.047], [-10.969, 3.083, 18.032], [-10.969, 4.526, 18.039], [-12.219, 5.247, 18.046], [-12.219, 6.69, 18.051], [-13.467, 7.412, 18.053], [-13.467, 8.854, 18.054], [-8.468, 3.082, 18.018], [-8.47, 4.525, 18.011], [-9.72, 5.248, 18.013], [-9.718, 6.689, 18.005], [-10.968, 7.409, 18.016], [-10.968, 8.854, 18.018], [-3.768, 3.557, 14.496], [-0.022, -0.051, 14.494], [-6.269, 0.669, 14.495], [-1.557, 4.149, 14.541], [-6.559, -1.625, 14.539], [-4.059, 1.262, 14.539], [-1.848, 1.857, 14.505], [-8.098, 2.578, 14.499], [-4.35, -1.027, 14.499], [-3.124, 0.361, 12.681], [-9.373, 1.082, 12.681], [-6.873, 3.968, 12.681], [-0.937, 0.902, 12.636], [-7.186, 1.623, 12.636], [-4.686, 4.51, 12.636], [-2.499, 5.051, 12.681], [-7.498, -0.722, 12.681], [-4.999, 2.165, 12.681], [-3.749, 3.608, 10.776], [-9.998, 4.329, 10.776], [-6.249, 0.722, 10.776], [-1.562, 4.149, 10.765], [-6.561, -1.623, 10.765], [-4.062, 1.263, 10.765], [-1.875, 1.804, 10.776], [-8.123, 2.525, 10.776], [-4.374, -1.082, 10.776], [-3.124, 0.361, 8.851], [-9.373, 1.082, 8.851], [-6.873, 3.968, 8.851], [-0.937, 0.902, 8.914], [-7.186, 1.623, 8.914], [-4.686, 4.51, 8.914], [-2.499, 5.051, 8.851], [-7.498, -0.722, 8.851], [-4.999, 2.165, 8.851], [-3.749, 3.608, 7.041], [-8.748, -2.165, 7.041], [-6.249, 0.722, 7.041], [-1.562, 4.149, 7.0], [-6.561, -1.623, 7.0], [-4.062, 1.263, 7.0], [-1.875, 1.804, 7.041], [-8.123, 2.525, 7.041], [-4.374, -1.082, 7.041]]}, "structure_after_dft": {"cell_A": [[-1.25, 6.494, 0.0], [-8.748, -2.165, 0.0], [0.0, 0.0, 25.054]], "symbols": ["B", "N", "B", "N", "B", "N", "B", "N", "B", "N", "B", "N", "B", "N", "B", "N", "B", "N", "B", "N", "B", "N", "Si", "Si", "Si", "Co", "Co", "Co", "Si", "Si", "Si", "Si", "Si", "Si", "Co", "Co", "Co", "Si", "Si", "Si", "Si", "Si", "Si", "Co", "Co", "Co", "Si", "Si", "Si", "Si", "Si", "Si", "Co", "Co", "Co", "Si", "Si", "Si", "Si", "Si", "Si", "Co", "Co", "Co", "Si", "Si", "Si"], "positions_A": [[-15.965, 3.082, 18.021], [-15.966, 4.524, 18.042], [-17.216, 5.245, 18.018], [-17.215, 6.689, 18.015], [-13.466, 3.082, 18.042], [-13.467, 4.525, 18.047], [-14.716, 5.246, 18.043], [-14.716, 6.689, 18.047], [-15.965, 7.411, 18.029], [-15.965, 8.854, 18.039], [-10.968, 3.082, 18.01], [-10.967, 4.525, 18.015], [-12.217, 5.246, 18.033], [-12.217, 6.689, 18.045], [-13.466, 7.411, 18.045], [-13.466, 8.854, 18.044], [-8.467, 3.081, 17.994], [-8.467, 4.525, 17.996], [-9.717, 5.247, 18.001], [-9.717, 6.689, 18.012], [-10.967, 7.409, 18.011], [-10.967, 8.854, 17.993], [-3.756, 3.548, 14.486], [-0.014, -0.061, 14.486], [-6.261, 0.659, 14.493], [-1.558, 4.15, 14.547], [-6.567, -1.626, 14.547], [-4.063, 1.262, 14.544], [-1.866, 1.864, 14.49], [-8.11, 2.583, 14.487], [-4.372, -1.025, 14.486], [-3.124, 0.361, 12.681], [-9.373, 1.082, 12.681], [-6.873, 3.968, 12.681], [-0.937, 0.902, 12.647], [-7.186, 1.623, 12.647], [-4.686, 4.51, 12.647], [-2.499, 5.051, 12.681], [-7.498, -0.722, 12.681], [-4.999, 2.165, 12.681], [-3.749, 3.608, 10.778], [-9.998, 4.329, 10.778], [-6.249, 0.722, 10.778], [-1.562, 4.149, 10.78], [-6.561, -1.623, 10.78], [-4.062, 1.263, 10.78], [-1.875, 1.804, 10.778], [-8.123, 2.525, 10.778], [-4.374, -1.082, 10.778], [-3.124, 0.361, 8.865], [-9.373, 1.082, 8.865], [-6.873, 3.968, 8.865], [-0.937, 0.902, 8.924], [-7.186, 1.623, 8.924], [-4.686, 4.51, 8.924], [-2.499, 5.051, 8.865], [-7.498, -0.722, 8.865], [-4.999, 2.165, 8.865], [-3.749, 3.608, 7.048], [-8.748, -2.165, 7.048], [-6.249, 0.722, 7.048], [-1.562, 4.149, 7.005], [-6.561, -1.623, 7.005], [-4.062, 1.263, 7.005], [-1.875, 1.804, 7.048], [-8.123, 2.525, 7.048], [-4.374, -1.082, 7.048]]}}, {"contact_thickness": "6 planes", "contact_strains": [0.0306, -0.0335], "area_A2": 59.51, "weight": 0.5, "values": {"electron_barrier_eV": 3.482, "hole_barrier_eV": 2.138, "work_function_of_slab_underside_eV": 5.058, "vacuum_level_change_on_adding_sheet_eV": -0.542, "rigid_work_of_separation_J_per_m2": 0.327, "spacing_between_outer_planes_A": 3.502}, "largest_force_eV_per_A": 0.007, "structure_from_learned_potential": {"cell_A": [[-1.25, 6.494, 0.0], [-8.748, -2.165, 0.0], [0.0, 0.0, 26.961]], "symbols": ["B", "N", "B", "N", "B", "N", "B", "N", "B", "N", "B", "N", "B", "N", "B", "N", "B", "N", "B", "N", "B", "N", "Si", "Si", "Si", "Co", "Co", "Co", "Si", "Si", "Si", "Si", "Si", "Si", "Co", "Co", "Co", "Si", "Si", "Si", "Si", "Si", "Si", "Co", "Co", "Co", "Si", "Si", "Si", "Si", "Si", "Si", "Co", "Co", "Co", "Si", "Si", "Si", "Si", "Si", "Si", "Co", "Co", "Co", "Si", "Si", "Si", "Co", "Co", "Co", "Si", "Si", "Si", "Si", "Si", "Si"], "positions_A": [[-9.728, 3.801, 19.958], [-9.728, 5.243, 19.961], [-10.978, 5.964, 19.955], [-10.979, 7.407, 19.957], [-7.229, 3.797, 19.919], [-7.229, 5.243, 19.918], [-8.48, 5.966, 19.936], [-8.48, 7.408, 19.945], [-9.73, 8.129, 19.953], [-9.73, 9.572, 19.958], [-4.73, 3.799, 19.92], [-4.729, 5.243, 19.934], [-5.978, 5.963, 19.918], [-5.98, 7.407, 19.91], [-7.231, 8.129, 19.914], [-7.229, 9.571, 19.905], [-2.232, 3.799, 19.946], [-2.231, 5.244, 19.957], [-3.48, 5.965, 19.945], [-3.479, 7.407, 19.95], [-4.729, 8.129, 19.924], [-4.73, 9.571, 19.94], [-3.778, 3.567, 16.402], [-0.028, -0.038, 16.402], [-6.277, 0.682, 16.399], [-1.56, 4.148, 16.464], [-6.556, -1.623, 16.466], [-4.059, 1.26, 16.465], [-1.842, 1.847, 16.404], [-8.089, 2.566, 16.41], [-4.341, -1.044, 16.405], [-3.124, 0.361, 14.61], [-9.373, 1.082, 14.61], [-6.873, 3.968, 14.61], [-0.937, 0.902, 14.517], [-7.186, 1.623, 14.517], [-4.686, 4.51, 14.517], [-2.499, 5.051, 14.61], [-7.498, -0.722, 14.61], [-4.999, 2.165, 14.61], [-3.749, 3.608, 12.648], [-9.998, 4.329, 12.648], [-6.249, 0.722, 12.648], [-1.562, 4.149, 12.721], [-6.561, -1.623, 12.721], [-4.062, 1.263, 12.721], [-1.875, 1.804, 12.648], [-8.123, 2.525, 12.648], [-4.374, -1.082, 12.648], [-3.124, 0.361, 10.818], [-9.373, 1.082, 10.818], [-6.873, 3.968, 10.818], [-0.937, 0.902, 10.736], [-7.186, 1.623, 10.736], [-4.686, 4.51, 10.736], [-2.499, 5.051, 10.818], [-7.498, -0.722, 10.818], [-4.999, 2.165, 10.818], [-3.749, 3.608, 8.847], [-8.748, -2.165, 8.847], [-6.249, 0.722, 8.847], [-1.562, 4.149, 8.944], [-6.561, -1.623, 8.944], [-4.062, 1.263, 8.944], [-1.875, 1.804, 8.847], [-8.123, 2.525, 8.847], [-4.374, -1.082, 8.847], [-0.937, 0.902, 7.0], [-7.186, 1.623, 7.0], [-4.686, 4.51, 7.0], [-2.499, 5.051, 7.059], [-7.498, -0.722, 7.059], [-4.999, 2.165, 7.059], [-3.124, 0.361, 7.059], [-9.373, 1.082, 7.059], [-6.873, 3.968, 7.059]]}, "structure_after_dft": {"cell_A": [[-1.25, 6.494, 0.0], [-8.748, -2.165, 0.0], [0.0, 0.0, 26.961]], "symbols": ["B", "N", "B", "N", "B", "N", "B", "N", "B", "N", "B", "N", "B", "N", "B", "N", "B", "N", "B", "N", "B", "N", "Si", "Si", "Si", "Co", "Co", "Co", "Si", "Si", "Si", "Si", "Si", "Si", "Co", "Co", "Co", "Si", "Si", "Si", "Si", "Si", "Si", "Co", "Co", "Co", "Si", "Si", "Si", "Si", "Si", "Si", "Co", "Co", "Co", "Si", "Si", "Si", "Si", "Si", "Si", "Co", "Co", "Co", "Si", "Si", "Si", "Co", "Co", "Co", "Si", "Si", "Si", "Si", "Si", "Si"], "positions_A": [[-9.728, 3.8, 19.943], [-9.728, 5.243, 19.943], [-10.977, 5.964, 19.94], [-10.978, 7.407, 19.945], [-7.228, 3.798, 19.904], [-7.229, 5.242, 19.88], [-8.48, 5.965, 19.905], [-8.478, 7.408, 19.913], [-9.728, 8.129, 19.932], [-9.728, 9.572, 19.944], [-4.73, 3.799, 19.915], [-4.729, 5.242, 19.914], [-5.978, 5.964, 19.885], [-5.978, 7.407, 19.884], [-7.229, 8.13, 19.894], [-7.228, 9.572, 19.909], [-2.23, 3.799, 19.942], [-2.229, 5.243, 19.946], [-3.479, 5.964, 19.928], [-3.478, 7.407, 19.939], [-4.727, 8.129, 19.917], [-4.729, 9.572, 19.942], [-3.773, 3.563, 16.396], [-0.017, -0.041, 16.39], [-6.276, 0.679, 16.39], [-1.562, 4.149, 16.472], [-6.555, -1.621, 16.477], [-4.068, 1.26, 16.476], [-1.859, 1.845, 16.39], [-8.1, 2.57, 16.394], [-4.346, -1.042, 16.39], [-3.124, 0.361, 14.601], [-9.373, 1.082, 14.601], [-6.873, 3.968, 14.601], [-0.937, 0.902, 14.54], [-7.186, 1.623, 14.54], [-4.686, 4.51, 14.54], [-2.499, 5.051, 14.601], [-7.498, -0.722, 14.601], [-4.999, 2.165, 14.601], [-3.749, 3.608, 12.663], [-9.998, 4.329, 12.663], [-6.249, 0.722, 12.663], [-1.562, 4.149, 12.707], [-6.561, -1.623, 12.707], [-4.062, 1.263, 12.707], [-1.875, 1.804, 12.663], [-8.123, 2.525, 12.663], [-4.374, -1.082, 12.663], [-3.124, 0.361, 10.814], [-9.373, 1.082, 10.814], [-6.873, 3.968, 10.814], [-0.937, 0.902, 10.773], [-7.186, 1.623, 10.773], [-4.686, 4.51, 10.773], [-2.499, 5.051, 10.814], [-7.498, -0.722, 10.814], [-4.999, 2.165, 10.814], [-3.749, 3.608, 8.873], [-8.748, -2.165, 8.873], [-6.249, 0.722, 8.873], [-1.562, 4.149, 8.942], [-6.561, -1.623, 8.942], [-4.062, 1.263, 8.942], [-1.875, 1.804, 8.873], [-8.123, 2.525, 8.873], [-4.374, -1.082, 8.873], [-0.937, 0.902, 7.007], [-7.186, 1.623, 7.007], [-4.686, 4.51, 7.007], [-2.499, 5.051, 7.073], [-7.498, -0.722, 7.073], [-4.999, 2.165, 7.073], [-3.124, 0.361, 7.073], [-9.373, 1.082, 7.073], [-6.873, 3.968, 7.073]]}}], "notes_on_the_results": {"notes": ["in the first cell, a second start, pressed to 2.2 Å from the contact, found no lower minimum close to it", "in the second cell, a second start, pressed to 2.2 Å from the contact, found no lower minimum close to it"]}, "run_times": ["starting structure from the learned potential PET-MAD, 2 runs (67 to 76 atoms): 54 to 67 s each on 16 vCPUs (AMD EPYC).", "r²SCAN+rVV10 relaxation in our DFT code, 4 runs (67 to 76 atoms): 132 to 717 s each on 16 vCPUs (AMD EPYC, Intel Xeon).", "r²SCAN+rVV10 single point in our DFT code (67 atoms): 102 s on 16 vCPUs (Intel Xeon).", "r²SCAN+rVV10 single points on the whole and its two parts in our DFT code, 2 runs (67 to 76 atoms): 93 to 97 s each on 16 vCPUs (AMD EPYC).", "r²SCAN+rVV10 single point in our DFT code (76 atoms): 76 s on 60 vCPUs (AMD EPYC)."]}